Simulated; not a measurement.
{"formula": "CsYbS2", "space_group": "R-3m", "property": "dielectric response", "method": {"name": "PBEsol+U (U = 5.4 eV on Yb) perturbation theory, at 0 K", "program": "dft", "known_error": "In our tests of PBEsol on magnetic insulators, nearly all with a U, the electronic permittivity was typically 17% above the measured one (17 crystals, whose mean errors ran from 5 to 40%), and the static one typically 15% off, mostly too high, and at worst by about 43% (19, many measured at room temperature)."}, "notes": ["HSE06, or a U, can also open a gap in a crystal that is really a metal, and an insulator's response then doesn't apply to it.", "The remaining notes are on the crystal's structure and ground state.", "r²SCAN binds trivalent Yb too weakly, by about 0.6 eV for each Yb atom beyond its usual error, and divalent YbCl₂ by 0.4, in our tests against measurement. It also puts Yb's filled 4f levels too high, which narrows the gap of a compound of divalent Yb or closes it.", "r²SCAN+rVV10 can give a metal moments that are too large, or that the real one lacks, and can choose the wrong order."], "caution": "Some of these results are doubtful; see the notes after them.", "values": {"static_permittivity": null, "electronic_permittivity": null, "ionic_permittivity": null, "refractive_index": null, "principal_refractive_indices": null, "birefringence": null, "reflectance_below_the_gap": null, "electronic_polarisability_Å3_per_formula_unit": null, "static_permittivity_tensor": null, "electronic_permittivity_tensor": null, "born_charges_e": null, "infrared_active_frequencies_cm-1": null, "permittivity_that_each_adds": null, "other_optical_frequencies_cm-1": null, "highest_polar_longitudinal_frequency_cm-1": null}, "structure": {"cell": {"a": 4.036, "c": 23.775}, "sites": [["Cs", "3a", 0, 0, 0], ["Yb", "3b", 0, 0, 0.5], ["S", "6c", 0, 0, 0.2262]], "relaxed_in": "r²SCAN+rVV10", "starting_structure": "a calculated one from the Materials Project"}, "ground_state": {"method": "r²SCAN+rVV10", "program": "dft", "energy_above_hull_meV_per_atom": 0, "magnetic_order": "antiferromagnetic"}, "notes_on_the_results": {"notes": ["No permittivity is given. In r²SCAN+rVV10 the gap is under 0.3 eV, so the crystal was relaxed again in PBEsol+U, with a U of 5.4 eV on Yb. These results are for that crystal, and the structure that is given is the one from which it began. The new cell is 2.2% smaller, and its gap on the k-mesh is 0.04 eV. In PBEsol+U the crystal has no gap, so it screens a steady field completely.", "The crystal has no gap in r²SCAN+rVV10, and a separate run found one of 2.26 eV in HSE06. That gap is without spin–orbit coupling, which could narrow or close it.", "The remaining notes are on the crystal's structure and ground state.", "With an open 4f shell on Yb, the crystal may really have a gap: in our tests r²SCAN left none in NaYbS₂, to which HSE06 gave 2.2 eV."]}, "run_times": {"this_property": ["PBEsol+U single point, 4 runs (8 atoms, spin-polarised): from 5 s (25 k-points, light settings) to 11 s (48 k-points) on 4 vCPUs (AMD EPYC), summing to 30 s.", "PBEsol+U single point (8 atoms, 432 k-points, spin-polarised): 27 s on 16 vCPUs (Intel Xeon).", "PBEsol+U search for the lowest filling of the orbitals, 2 runs (8 atoms, 15 k-points, spin-polarised, light settings): 5 to 34 s each on 4 vCPUs (AMD EPYC).", "PBEsol+U relaxation (8 atoms, 200 k-points, spin-polarised, 5 steps): 45 s on 16 vCPUs (Intel Xeon).", "PBEsol+U single point with band energies, 2 runs (8 atoms, 432 k-points, spin-polarised): 23 s (bands at 13 k-points) and 43 s (bands at 283 k-points) on 16 vCPUs (Intel Xeon).", "Together these used 41 vCPU-minutes."]}}